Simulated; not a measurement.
{"formula": "YFe2AsN", "space_group": "Cmcm", "property": "magnetic moments under pressure", "method": {"name": "r²SCAN, from cells of slightly less and more volume with the shape and atoms relaxed, at 0 K", "program": "dft", "known_error": "In our tests of r²SCAN on three strongly magnetic metals, the net moment's fall with pressure was within 12% of the measured one in two of them, but three times too small in YFe₂, and in 29 crystals whose d ln m/d ln V was 1 or more, another meta-GGA found no magnetic order in half, and typically differed by a factor of two in the rest."}, "notes": ["The remaining notes are on the crystal's structure and ground state.", "r²SCAN can give a metal moments that are too large, or that the real one lacks, and can choose the wrong order."], "values": {"log_moment_slope_with_log_volume": 1.01, "hydrostatic_bulk_modulus_GPa": 133}, "structure": {"cell": {"a": 3.539, "b": 11.036, "c": 7.206}, "sites": [["Y", "4c", 0, 0.4657, 0.25], ["Fe", "8f", 0, 0.168, 0.044], ["As", "4c", 0, 0.7349, 0.25], ["N", "4a", 0, 0, 0]], "relaxed_in": "r²SCAN", "starting_structure": "a calculated one, made by putting other elements into a structure from the Materials Project or the Crystallography Open Database and relaxing it with the learned potential PET-OMat"}, "ground_state": {"method": "r²SCAN", "program": "dft", "energy_above_hull_meV_per_atom": 27, "magnetic_order": "antiferromagnetic"}, "notes_on_the_results": {"notes": ["With 2% less and more volume (steps of 0.02 in ln V), and the shape and atoms relaxed, in the same magnetic order, the pressure changes by +2.78 and −2.55 GPa, which is a bulk modulus of 133 GPa. Each 1% of volume changes a by 0.35%, b by 0.24% and c by 0.41%.", "The integral of the spin density's size, which is 1.16 μB per atom, changes by −2.07% when squeezed and by +1.97% when stretched, so d ln m/d ln V is 1.01."]}, "run_times": {"this_property": ["r²SCAN relaxation in a fixed cell, 8 runs (20 atoms, 300 k-points, spin-polarised): from 52 s (2 steps) to 1.9 min (4 steps) on 16 vCPUs (AMD EPYC), summing to 9.5 min."]}}